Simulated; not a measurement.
{"formula": "CuInW2O8", "space_group": "C2/c", "property": "large polarons", "method": {"name": "r²SCAN, by Fröhlich's model and Feynman's solution of it, from the band masses, the Born charges and the vibrations at Γ", "program": "dft", "known_error": "In our tests on six simple semiconductors and halides, the electrons' coupling lay within 20% of the value that follows from measurements in five (listed by Devreese, arXiv:cond-mat/0004497) and was half of it in CuCl (whose measured phonon we took from memory), and holes, edges of d or f bands and compounds of Pb, Bi or Po weren't tested."}, "notes": ["Spin–orbit coupling is left out. Where an edge is made of the levels of In or W, other than s levels, it can change that carrier's mass severalfold, and the other values change with the mass.", "Masses are in electron masses, at the polar phonons' energy from each band edge, and α is the Fröhlich coupling. The model leaves out short-range forces, which can trap a carrier whatever its α.", "Here k is in the reciprocal vectors of the cell that is given.", "The remaining notes are on the crystal's structure and ground state.", "r²SCAN puts Cu's and Ag's filled d levels too high, so such a compound's gap is typically 0.8 to 1.5 eV too narrow, and can close."], "caution": "Some of these results are doubtful; see the notes after them.", "structure": {"cell": {"a": 9.583, "b": 11.667, "c": 4.97, "beta": 91.46}, "sites": [["Cu", "4e", 0, 0.1554, 0.25], ["In", "4e", 0, 0.6619, 0.25], ["W", "8f", 0.2412, 0.0883, 0.7474], ["O", "8f", 0.1187, 0.1877, 0.5963], ["O", "8f", 0.1292, 0.3178, 0.1024], ["O", "8f", 0.1454, 0.4474, 0.5618], ["O", "8f", 0.1419, 0.0502, 0.0563]], "relaxed_in": "r²SCAN", "starting_structure": "a measured one from the Crystallography Open Database"}, "values": {"electron_frohlich_coupling": 1.67, "electron_polaron_binding_meV": 100, "electron_polaron_mass_m_e": 2.7, "hole_frohlich_coupling": 2.13, "hole_polaron_binding_meV": 130, "hole_polaron_mass_m_e": 5.5, "mean_longitudinal_polar_phonon_meV": 59}, "ground_state": {"method": "r²SCAN", "program": "dft", "energy_above_hull_meV_per_atom": 0, "magnetic_order": "none"}, "notes_on_the_results": {"notes": ["ε∞ is 7.68 and ε₀ is 17.9, and 1/ε∞ − 1/ε₀, as a mean over directions, is 0.0747. The longitudinal polar modes that screen most lie between 25 and 104 meV. One mean stands for them only roughly.", "Electrons, at a point near k = (0.13, 0.98, −0.24): the conductivity mass is 1.8, and α uses ⟨√m⟩² = 2.0. Summed over the polar modes, α is 1.67, and with a mean phonon of 59 meV the length √(ħ/2mω) is 5.7 Å. That is only a few atomic spacings, so the model's values are rough. The polaron is bound by 100 meV, and its mass is 2.7. With the band's anisotropy, the coupling adds to the polaron's mass, to first order, as α = 1.96 would in a round band. By direction and band, the masses run from about 0.84 to 5.5 or more, so one mass stands for them only roughly.", "Holes, at a point near k = (0.68, 0, 0.48): the conductivity mass is 3.3, and α uses ⟨√m⟩² = 3.2. Summed over the polar modes, α is 2.13, and with a mean phonon of 59 meV the length √(ħ/2mω) is 4.5 Å. The polaron is bound by 130 meV, and its mass is 5.5. With the band's anisotropy, the coupling adds to the polaron's mass, to first order, as α = 2.66 would in a round band. By direction and band, the masses run from about 1.0 to 6.4 or more, so one mass stands for them only roughly. So heavy a carrier, with so short a length, may really be a small polaron, which this model doesn't describe. The band is no ellipsoid, and by a rough estimate its warping could change the polaron's mass by a tenth to a fifth.", "Each band within 0.12 eV of an edge is calculated out to 0.4 Å⁻¹ from it, and interpolated smoothly between the calculated directions. The conductivity mass is from the carriers' mean squared speed in those bands, by Boltzmann's weights. Their kT is set to two fifths of the phonons' energy, so that a parabolic band's current would be carried at that energy.", "For the coupling and the range of masses, a band is taken as a parabola in each direction, which understates α and the polaron's mass where it flattens further out. Where it doesn't reach the phonons' energy, the parabola is fitted where it comes nearest to that, and is rough. In the coupling, a split-off band counts by its Boltzmann factor at 300 K, or is left out if it's over 0.04 eV away and flat in some direction. A polaron's mass is the conductivity mass times the factor that Feynman's whole solution gives for the ellipsoid that best fits its band.", "With so narrow a calculated gap, ε∞ and a light band's mass can be far off, and the polarons' values with them."]}, "run_times": {"this_property": ["r²SCAN DFPT Γ-point phonons, permittivity and Born charges with their ground state (24 atoms, 80 k-points, further k-points of its own for the field's response): 4.9 min on 16 vCPUs (AMD EPYC).", "r²SCAN single point with band energies, 4 runs (24 atoms, 80 k-points): from 11 s (bands at 17 k-points) to 34 s (bands at 393 k-points) on 16 vCPUs (AMD EPYC), summing to 79 s.", "r²SCAN single point with band energies, 3 runs (24 atoms, 80 k-points, bands at 1 k-point): 23 to 29 s each on 4 vCPUs (AMD EPYC), summing to 78 s.", "Together these used 1.8 vCPU-hours."]}}